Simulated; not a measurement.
{"formula": "CuIn2S3Cl", "space_group": "R-3m", "property": "band gap", "method": {"name": "HSE06, without phonons or spin–orbit coupling, but for the values that name the coupling", "program": "dft", "known_error": "In our tests on 80 compounds of Cu or Ag, HSE06 missed the measured gap by 0.35 eV on average, and was usually too narrow."}, "notes": ["Coordinates of k are in the reciprocal axes of the conventional cell."], "values": {"band_gap_eV": 1.42, "gap_type": "indirect", "valence_top_at": "zone-boundary point k = (0.5, 0, 0.5)", "conduction_bottom_at": "Γ", "least_direct_gap_eV": 1.46, "least_direct_gap_at": "Γ", "band_gap_with_spin_orbit_eV": 1.42}, "structure": {"cell": {"a": 7.5, "c": 18.723}, "sites": [["Cu", "6c", 0, 0, 0.418], ["In", "3a", 0, 0, 0], ["In", "9d", 0.5, 0, 0.5], ["S", "18h", 0.1595, 0.8405, 0.0887], ["Cl", "6c", 0, 0, 0.2549]], "relaxed_in": "r²SCAN", "starting_structure": "a calculated one, made by putting other elements into a structure from the Materials Project or the Crystallography Open Database and relaxing it with the learned potential PET-OMat"}, "ground_state": {"method": "r²SCAN", "program": "dft", "energy_above_hull_meV_per_atom": 16, "band_gap_eV": 0.65, "magnetic_order": "none"}, "notes_on_the_results": {"notes": ["Spin–orbit coupling doesn't change the gap in r²SCAN on this structure, and so is taken not to change HSE06's."]}, "run_times": {"this_property": ["HSE06 single point (14 atoms, 4×4×4 k-mesh): 21 s on 16 vCPUs (AMD EPYC).", "r²SCAN+SOC single point with band energies (14 atoms, 4×4×4 k-mesh, with a search for the band edges over many further k-points): 14 s on 16 vCPUs (Intel Xeon).", "Together these used 9.3 vCPU-minutes.", "Of these, the runs added for a study of the band edges with spin–orbit coupling (methods run: r²SCAN+SOC) used 3.7 vCPU-minutes.", "A calculation may also rest on runs that weren't added for it."]}}